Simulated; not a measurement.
{"formula": "SrAg2SnSe2S2", "space_group": "C2", "property": "Bader charges", "method": {"name": "r²SCAN+rVV10, with Bader's analysis of the density", "program": "our DFT code", "known_error": "In our tests on over 100 crystals, our DFT code's and VASP's mean charges of an element differed by 0.01 e in the median, and by about 0.3 e at most, in perchlorates, where our DFT code's match a calculation with all the electrons."}, "notes": ["A Bader charge is not an oxidation state: in a salt it's usually smaller, and in an alloy it also counts how the atoms share the space.", "Our own script averages the atoms' charges, and gives any maximum of the density on a bond between two like atoms of a non-metal or metalloid to those atoms.", "The values leave out spin–orbit coupling.", "The remaining notes are on the crystal's structure and ground state.", "r²SCAN+rVV10 puts Cu's and Ag's filled d levels too high, so such a compound's gap is typically 0.6 to 1.1 eV too narrow, and can close."], "structure": {"cell": {"a": 9.936, "b": 7.89, "c": 7.034, "beta": 133.7}, "sites": [["Ag", "2a", 0, 0, 0], ["Ag", "2a", 0, 0.3732, 0], ["Sr", "2b", 0, 0.707, 0.5], ["Sn", "2b", 0, 0.2144, 0.5], ["Se", "4c", 0.2065, 0.0315, 0.908], ["S", "4c", 0.1932, 0.3876, 0.4884]], "relaxed_in": "r²SCAN+rVV10", "starting_structure": "a calculated one from the Open Quantum Materials Database"}, "values": {"mean_charges_e": {"Ag": 0.33, "Sr": 1.59, "Sn": 1.43, "Se": -0.85, "S": -0.99}, "mean_basin_volumes_Å3": {"Ag": 21.3, "Sr": 20.2, "Sn": 18.1, "Se": 30.9, "S": 28.4}}, "ground_state": {"method": "r²SCAN+rVV10", "program": "our DFT code", "energy_above_hull_meV_per_atom": 27, "magnetic_order": "none"}, "run_times": {"this_property": ["Our DFT code, r²SCAN+rVV10 single point with Bader charges (8 atoms, 192 k-points): 42 s on 4 vCPUs (AMD EPYC)."]}}